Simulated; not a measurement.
{"formula": "Sc2Ta3C4", "space_group": "C2/m", "property": "optical response and colour of a metal", "method": {"name": "r²SCAN", "program": "dft", "known_error": "In our tests on 21 metals, its reflectance near 633 nm missed the measured one by 4 percentage points in the median, but by 19 to 28 in copper, TiN and AuAl₂, and in an earlier test by 38 in VN."}, "notes": ["The spectrum is that of independent particles, without local fields or spin–orbit coupling. The free electrons' damping isn't calculated, but taken as 0.1 eV. The transitions between bands are smeared by 0.1 eV, and their lifetimes, which would smooth peaks and dips, are left out.", "A reflectance is a flat surface's at normal incidence, and the colour is that of its mirror reflection in daylight. They and ε are means over polarisations. The film is free-standing and has that mean ε, and the sunlight is AM1.5G. The sphere is far smaller than the wavelength, and a value for a range is a mean over photon energy.", "The lowest plasmon is taken as the first energy at which ε₁ rises through zero with an ε₂ under 2, or under 5 if that zero is sharp. The strongest peak of energy loss can lie far higher. Over 8 eV ε₁ often grazes zero, so the plasmon can be many eV wide, and another zero could have counted. Its energy hasn't been tested against measurement."], "values": {"unscreened_plasma_energy_of_free_electrons_eV": 3.64, "least_unscreened_plasma_energy_over_polarisations_eV": 2.92, "polarisation_of_plasmon_and_onset": "in the direction in which the crystal conducts best", "lowest_plasmon_eV": 21.3, "interband_onset_eV": null, "reflectance_percent": {"450 nm": 38, "550 nm": 44, "633 nm": 48, "650 nm": 49}, "permittivity_at_633_nm": {"ε1": 0.79, "ε2": 15}, "interband_ε2": {"0.5 eV": 34, "0.75 eV": 26, "1 eV": 29, "1.25 eV": 26, "1.5 eV": 20, "2 eV": 14, "3 eV": 11, "5 eV": 9.9}, "colour_CIELAB": {"L*": 72, "a*": 1, "b*": 6, "C*": 6}, "sunlight_absorbed_by_an_opaque_piece_percent": 49, "daylight_through_a_10_nm_film_percent": 34, "width_of_hyperbolic_range_eV": 0.0, "absorption_of_a_small_sphere_in_water_um2_per_um3": {"400 to 700 nm": 16, "700 to 1350 nm": 6.4}, "mean_interband_ε2_from_800_to_2500_nm": 27}, "structure": {"cell": {"a": 10.519, "b": 3.165, "c": 7.887, "beta": 118.78}, "sites": [["Sc", "4i", 0.3963, 0, 0.6061], ["Ta", "2a", 0, 0, 0], ["Ta", "4i", 0.2105, 0, 0.8159], ["C", "4i", 0.2025, 0, 0.2928], ["C", "4i", 0.396, 0, 0.0951]], "relaxed_in": "r²SCAN", "starting_structure": "a guess, made by putting other elements into another crystal's structure, and relaxing or resizing it with learned potentials"}, "ground_state": {"method": "r²SCAN", "program": "dft", "energy_above_hull_meV_per_atom": 0, "magnetic_order": "none"}, "notes_on_the_results": {"notes": ["The free electrons' plasma energy is 3.64 eV (4.1 at 3° from a, 3.8 along b and 2.9 nearly perpendicular to the ab plane). The plasmon is given for light polarised in the direction in which the crystal conducts best. That polarisation's ε₁ first rises through zero at 0.79 eV, but with an ε₂ of 28 that is too damped to count as a plasmon. The lowest zero that is sharp, or has little loss, is the plasmon at 21.30 eV.", "For light polarised in the direction in which the crystal conducts best, the ε₂ of the transitions between bands is already over 1 at 0.3 eV, the lowest energy that is looked at, so no onset is given. A clear window, in which it stays under 1 just above the plasmon, is looked for only where the plasmon lies under 5 eV.", "At 633 nm, by axis, ε is −3.5 + 18i nearly perpendicular to the bc plane, 0.44 + 14i along b and 5.4 + 13i at 4° from c. Depending on the polarisation, the reflectance runs from 42 to 56%, a contrast of 14 points.", "The absorption of a small sphere of it in water has no strong, clear peak between 0.5 and 5 eV, but rises to 40 μm² per μm³ by 5 eV. The sphere's plasmon needs ε₁ near −3.5 and a small ε₂.", "From 0.51 eV to 2.52 eV, ε₁ is negative for one polarisation and positive for another, and that is the widest of several such stretches. But to count as hyperbolic it has to be larger in size than ε₂ in both, and no such range is 0.05 eV wide. Within that stretch it comes nearest at 0.75 eV, where ε is −21 + 31i along b and 18 + 28i at 39° from c."]}, "run_times": {"this_property": ["r²SCAN single point with independent-particle optics (9 atoms, 525 k-points, 62 empty bands): 16 min on 4 vCPUs (AMD EPYC)."]}}